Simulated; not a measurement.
{"formula": "V2AuSn", "space_group": "I4/mmm", "property": "Mössbauer parameters", "of": {"nucleus": "119Sn"}, "method": {"name": "r²SCAN", "program": "dft", "known_error": "In our tests its isomer shifts missed 27 measured ones by 0.12 mm/s on average, and its splittings were typically a quarter off, and too large for tin(II)."}, "notes": ["The parameters are for atoms at rest. Velocities are for the γ ray of 23.87 keV. The splitting has the sign of eQVzz, for the excited level's tabulated quadrupole moment Q of −132 mb (Stone, IAEA, INDC(NDS)-0833, 2021).", "The hyperfine field rests on the calculated magnetic order, leaves out its orbital and dipolar parts, and isn't given as a value. At Sb in Pd₂MnSb it was 15% too large (Phys. Rev. C 13, OSTI 7362589).", "The isomer shift is against CaSnO₃ or SnO₂, from the density at the nucleus by a straight line that is fitted to the measured shifts of 27 sites. How well it ranks similar crystals hasn't been tested.", "Spin–orbit coupling is left out, which can move the gradients at and beside Au and Sn. In our tests it moved some heavy elements' by next to nothing, and Bi's in Bi₂Se₃ by over half.", "The gradients are those of the magnetic state, whose order, uneven filling of the orbitals or slight distortion can give a site a gradient or an asymmetry that the structure's symmetry forbids.", "The remaining notes are on the crystal's structure and ground state.", "r²SCAN can give a metal moments that are too large, or that the real one lacks, and can choose the wrong order.", "r²SCAN's large moments on V made several metals' volumes over 5% too large in our tests."], "structure": {"cell": {"a": 4.013, "c": 8.379}, "sites": [["V", "4d", 0, 0.5, 0.25], ["Au", "2a", 0, 0, 0], ["Sn", "2b", 0, 0, 0.5]], "relaxed_in": "r²SCAN", "starting_structure": "a calculated one from the Alexandria database"}, "values": {"sites": {"Sn": {"isomer_shift_mm_per_s": 1.51, "quadrupole_splitting_mm_per_s": 1.14, "Vzz_1e21_V_per_m2": -13.7, "asymmetry": 0, "Vzz_axis": "along c", "contact_hyperfine_field_T": null}}}, "ground_state": {"method": "r²SCAN", "program": "dft", "energy_above_hull_meV_per_atom": 0, "magnetic_order": "antiferromagnetic"}, "notes_on_the_results": {"notes": ["At Sn the calculation gives a contact hyperfine field of zero.", "By Löwdin's projections, Sn's valence shell holds 1.44 s and 3.30 p electrons, of which the p orbital along the axis of Vzz holds 1.19 electrons, and the two across it 1.06 each on average. These counts move charge from anions to cations, so they compare only between sites with like neighbours, and to about 0.03 electron. In our tests an imbalance of under 0.2 electron followed the gradient poorly. In a few test crystals an s electron was worth about +3.6 mm/s of shift, and a p electron −0.4."]}, "run_times": {"this_property": ["r²SCAN single point with electric field gradients, 2 runs (4 atoms, spin-polarised): 27 s (6,400 k-points) and 1.9 min (16,000 k-points) on 16 vCPUs.", "r²SCAN single point (4 atoms, 3,200 k-points, spin-polarised): 2.5 min on 4 vCPUs (Intel Xeon).", "Together these used 47 vCPU-minutes."]}}